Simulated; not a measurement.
{"formula": "Sc2Ni2Cu", "space_group": "P4/mbm", "property": "orbital make-up of the electronic states", "method": {"name": "r²SCAN, with Löwdin's projections of the states", "program": "our DFT code", "known_error": "In our tests on 61 crystals, our DFT code and VASP agreed within 0.05 eV on a centre and 1 point on a share nine times in ten, but another choice of orbitals often changes a share by 10 to 60% of itself, and typically moves a centre by 0.1 eV, or by 0.3 for an early metal's d and 0.7 for a metal's p."}, "notes": ["Our DFT code projects the states on free atoms' orbitals, made orthogonal by Löwdin's method, and our own script averages over energy, so counts and shares are approximate.", "A shell's centre is the mean energy of the middle 80% of its filled states, over all its element's atoms, and its marks are the means around their 10% and 90% points. Its count includes its share of the bonds, so a formally empty shell has one too.", "Energies are from the Fermi level, and states are counted down to −12 eV, or −17 for Sc 3d. A shell may have gaps between its marks, so its centre is a mean and needn't be a level. Weight in a distant band can pull a mark far out, and the centre too.", "Densities of states are of both spins, and are converged to about 5%, except beside narrow peaks and in dips. Those at the Fermi level are averaged over about 0.1 eV, so beside a steep edge they take in its tail.", "The rest of the states lies in shells that aren't named, such as most elements' outer s, or in no orbital, as between the atoms. Most metals' empty p shells aren't projected on, so their neighbours' counts and shares take in part of that weight.", "The d shell of Sc is wide enough to take in part of the neighbours' states, so its weight in the filled states and at the Fermi level can be too high."], "structure": {"cell": {"a": 6.693, "c": 3.428}, "sites": [["Sc", "4g", 0.174, 0.674, 0], ["Ni", "4h", 0.3718, 0.8718, 0.5], ["Cu", "2b", 0, 0, 0.5]], "relaxed_in": "r²SCAN", "starting_structure": "a calculated one from the Alexandria database"}, "values": {"filled_shells": {"Sc 3d": {"electrons_per_atom": 1.9, "centre_eV": -2.32, "lower_mark_eV": -4.0, "upper_mark_eV": -0.3}, "Ni 3d": {"electrons_per_atom": 8.9, "centre_eV": -2.11, "lower_mark_eV": -3.2, "upper_mark_eV": -1.1}, "Cu 3d": {"electrons_per_atom": 9.7, "centre_eV": -2.98, "lower_mark_eV": -3.6, "upper_mark_eV": -1.9}}, "states_at_the_fermi_level_per_eV_per_atom": 0.68, "mean_states_per_eV_per_atom_in_ranges_from_the_fermi_level": {"−1.5 to 0 eV": 0.72, "−0.3 to 0 eV": 0.59, "0 to 0.3 eV": 0.75, "0 to 1.5 eV": 0.78}, "shares_at_the_fermi_level_percent": {"Sc 3d": 46, "Ni 3d": 22, "Cu 3d": 3, "the rest": 29}, "states_at_the_fermi_level_per_eV_per_atom_of_its_element": {"Sc 3d": 0.78, "Ni 3d": 0.37, "Cu 3d": 0.1}}, "ground_state": {"method": "r²SCAN", "program": "our DFT code", "energy_above_hull_meV_per_atom": 68, "magnetic_order": "none"}, "notes_on_the_results": {"notes": ["Within 1.5 eV of the Fermi level the density of states, per eV and atom and averaged over about 0.1 eV, is highest (1.53) at −1.25 eV. Within 1.5 eV of the Fermi level it is lowest (0.35) at −0.90 eV.", "The remaining notes are on the crystal's structure and ground state.", "Another structure of this formula, one from Alexandria in space group Immm, lies 68 meV per atom below the crystal."]}, "run_times": {"this_property": ["Our DFT code, r²SCAN single point with density of states (10 atoms, 360 k-points, 1,900-point k-mesh for the density of states): 40 s on 16 vCPUs (Intel Xeon)."]}}